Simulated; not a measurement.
{"formula": "NiCr2O4", "space_group": "Ima2", "property": "orbital make-up of the electronic states", "method": {"name": "r²SCAN+U (U = 2.4 eV on Ni and 1 eV on Cr), with Löwdin's projections of the states", "program": "our DFT code", "known_error": "In our tests on eleven compounds of Cr to Ni, VASP's U, which acts on other orbitals than our DFT code's, gave the d states 1 to 9 points more of the valence edge, in one made the lowest empty state another band's, and moved the d states' centre up by up to 0.4 eV and the anion's p down by up to 0.6 in the five where those were compared, while another choice of orbitals often changes a share by 10 to 60% of itself."}, "notes": ["Our DFT code projects the states on free atoms' orbitals, made orthogonal by Löwdin's method, and our own script averages over energy, so counts and shares are approximate.", "A shell's centre is the mean energy of the middle 80% of its filled states, over all its element's atoms, and its marks are the means around their 10% and 90% points. Its count includes its share of the bonds, so a formally empty shell has one too.", "What a shell has below the lowest energy that is counted, as in the 2s bands of N, O and F, is left out, so its count can be short.", "Energies are from the valence-band top, and states are counted down to −12 eV. A shell may have gaps between its marks, so its centre is a mean and needn't be a level. Weight in a distant band can pull a mark far out, and the centre too.", "The U lowers the filled states of the shell that it acts on and raises the empty ones, so these figures depend on its size.", "The shares of the highest filled and the lowest empty state are means over any states that are degenerate with them. Those within 0.3 eV can differ, since a flatter band nearby can outweigh that state.", "The rest of the states lies in shells that aren't named, such as most elements' outer s, or in no orbital, as between the atoms. Most metals' empty p shells aren't projected on, so their neighbours' counts and shares take in part of that weight.", "The remaining notes are on the crystal's structure and ground state.", "In our tests on oxides, the gap in r²SCAN with a U missed measured ones by 0.5 eV on average, and was about as often too wide as too narrow.", "r²SCAN+U can choose the wrong magnetic order, or give one to a crystal that really has none."], "caution": "The crystal's structure or ground state is in some doubt; see the notes after the results.", "values": {"filled_shells": {"Ni 3d": {"electrons_per_atom": 8.1, "centre_eV": -3.69, "lower_mark_eV": -6.1, "upper_mark_eV": -1.6}, "Cr 3d": {"electrons_per_atom": 4.1, "centre_eV": -2.32, "lower_mark_eV": -5.7, "upper_mark_eV": -0.4}, "O 2p": {"electrons_per_atom": 5.1, "centre_eV": -3.92, "lower_mark_eV": -6.0, "upper_mark_eV": -1.4}}, "shares_within_0.3_eV_of_the_valence_band_top_percent": {"Cr 3d": 55, "O 2p": 34, "Ni 3d": 7, "the rest": 4}, "shares_within_0.3_eV_of_the_conduction_band_bottom_percent": {"Ni 3d": 75, "Cr 3d": 12, "O 2p": 7, "the rest": 6}, "shares_of_the_highest_filled_state_percent": {"Cr 3d": 51, "O 2p": 39, "Ni 3d": 7, "the rest": 3}, "shares_of_the_lowest_empty_state_percent": {"Ni 3d": 65, "Cr 3d": 18, "O 2p": 7, "the rest": 10}}, "structure": {"cell": {"a": 6.063, "b": 8.172, "c": 5.83}, "sites": [["Ni", "4b", 0.25, 0.1336, 0], ["Cr", "4a", 0, 0, 0.4994], ["Cr", "4b", 0.25, 0.7484, 0.2444], ["O", "4b", 0.25, 0.5045, 0.224], ["O", "4b", 0.25, 0.5085, 0.7734], ["O", "8c", 0.0291, 0.7428, 0.9958]], "relaxed_in": "r²SCAN+U (U = 2.4 eV on Ni and 1 eV on Cr)", "starting_structure": "a measured one from the Crystallography Open Database"}, "ground_state": {"method": "r²SCAN+U", "program": "our DFT code", "energy_above_hull_meV_per_atom": 22, "magnetic_order": "antiferromagnetic", "kind_of_order_is_decided_in_this_method": false}, "notes_on_the_results": {"notes": ["The remaining notes are on the crystal's structure and ground state.", "The crystal's structure is within 0.1 Å of space group Imma.", "The crystal's relaxation began in space group Fd-3m with 14 atoms in the primitive cell, and didn't keep that symmetry.", "The magnetic order is undecided, since the lowest states are too close to rank with confidence.", "In rougher runs, whose k-points may differ, another magnetic order has nearly the lowest one's energy, and a gap in r²SCAN+U that is about 0.5 eV narrower."]}, "run_times": {"this_property": ["Our DFT code, r²SCAN+U single point with density of states (28 atoms, 60 k-points, 630-point k-mesh for the density of states, spin-polarised): 2.4 min on 16 vCPUs (AMD EPYC)."]}}